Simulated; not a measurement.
{"material": "amorphous SiO₂/largely crystalline HfO₂ with an oxide layer of 50% Ce and 50% Sc", "family": "dipole layers between amorphous silica and largely crystalline hafnia", "design": {"dopant": "Sc", "codopant": "Ce", "share": 50}, "added_cations_1e14_per_cm2": {"Ce": 3.63, "Sc": 3.63}, "method": "Learned potentials made this structure. NEP89 quenched the two films, and PET-MAD relaxed them, and then, with every mass set to 25 u, melted the middle of the stack at 5000 K, held it at 3200 K for 4.5 ps, cooled it to 1400 K in 9 ps and then to 100 K, and relaxed it. r²SCAN at 500 eV (PAW, Γ point, dipole correction) then relaxed it for up to 12 steps, towards 0.12 eV/Å. Atoms tagged 0 stayed where the potentials put them, and those tagged 2 moved as one body. The undoped stacks' and crystalline oxides' values were calculated beforehand in the DFT code, with the same PAW files. A threshold shift is the vacuum step of a blank, which is the same stack with a layer of HfO₂, less this stack's.", "check_against_measurements": "This method missed its check: for six elements, differences between mean shifts were 0.32 V off, where 0.25 was allowed and predicting no change gives 0.44. That supports a large change's direction, and not its size. The other quantities are unchecked. No measured shift was compared for Ce. Measured with Sc alone, in other stacks: −0.05 V for a whole film of its oxide, with fixed charge taken out (Adachi et al., ECS Transactions 11(4), 157, 2007).", "limits": "There is no silicon channel, gate metal or fixed charge, and the layer was put at the interface by hand. The potentials have no explicit long-range electrostatics. PET-MAD's energies favour large dipoles more than r²SCAN's do, so it probably exaggerates differences between layers. The slab's free faces can set its gap. The melt's height is fixed by an assumed volume for each oxide, which the added thickness mostly repeats.", "note": "This is one small glass. Its step scatters from glass to glass by 0.6 to 1.2 V, depending on the layer, so only the mean of many is a prediction. A state's shares are as the DFT code divides it among the atoms, and another division would give other shares.", "zero_of_the_shifts": "The blank only adds HfO₂ to HfO₂, which should shift nothing, yet its vacuum step lies 0.26 ± 0.05 V from that of the stack with no layer, for an unknown cause. So the zero of these shifts is unsure by about that much, and those from the blank were mostly more negative than the measured ones.", "threshold_shift_of_all_cells_V": {"mean": -0.417, "standard_error": 0.062, "cells": 126, "mean_from_the_stack_with_no_layer": -0.152}, "r2SCAN": {"vacuum_step_hafnia_less_silica_eV": -0.69, "slab_gap_eV": 1.668, "highest_filled_state_shares": {"O": 0.95, "Si": 0.0, "Hf": 0.04, "Ce": 0.0, "Sc": 0.0}, "lowest_empty_state_shares": {"O": 0.04, "Si": 0.0, "Hf": 0.0, "Ce": 0.96, "Sc": 0.0}, "threshold_shift_V": -0.577, "largest_force_left_eV_per_angstrom": 1.553, "dopants": {"Ce": {"effective_coordination_number": 4.56, "oxygen_bond_angstrom": 2.196, "share_of_its_oxygens_on_Si": 0.4, "share_of_its_oxygens_on_Hf": 0.47}, "Sc": {"effective_coordination_number": 5.13, "oxygen_bond_angstrom": 2.084, "share_of_its_oxygens_on_Si": 0.33, "share_of_its_oxygens_on_Hf": 0.61}}, "Si_O_Si_bridges": 42, "oxygens_on_one_Si": 12, "O_O_bonds": 0}, "structure_from_the_learned_potentials": {"cell_angstrom": [10.5, 10.5, 29.0], "elements": "O O Si O O O O O O Si Si O Si Si Si O O O Si O O O Si O O O Si Si O O Si O O O Si O Si O O Si O O O O O Si O Si O Si Si O O Si Si Si O O O O O Si O O O O Si Si O O O O Hf O O Hf Hf O O Hf O O O Hf O O O O O O O O O Hf O O O Hf Hf O O Hf O Hf O O Hf O Hf O Hf O O O Hf O Hf Hf O O O O O Hf Hf O Hf Hf Hf Hf O O O O O O Hf O O O O Hf O O O O O O Ce Sc O O O O Ce O O Sc O Ce O O O Sc Ce Sc", "tags": "0111101110000010111110111110000101101110001000100110001101101110110101012112212111112221121122221122211112222121211112222211211211111122112222221111111111111111111111", "positions_angstrom": [[4.499, 5.243, 8.035], [1.993, 2.544, 9.621], [9.559, 0.802, 16.222], [7.307, 7.693, 9.986], [0.945, 5.64, 11.286], [5.368, 9.921, 7.864], [4.799, 7.816, 10.8], [6.614, 9.674, 11.51], [3.096, 1.005, 14.081], [0.792, 3.009, 8.685], [7.914, 2.068, 6.411], [8.447, 5.785, 8.544], [2.76, 0.124, 5.67], [0.438, 2.083, 5.9], [8.558, 6.669, 9.903], [2.792, 8.955, 5.257], [2.843, 6.08, 13.035], [9.952, 7.465, 10.143], [6.503, 6.352, 13.811], [6.032, 5.16, 10.359], [1.995, 7.935, 10.744], [0.823, 3.657, 5.516], [3.418, 8.669, 10.89], [6.139, 1.077, 9.874], [0.324, 7.727, 12.792], [7.753, 3.259, 11.1], [3.113, 2.649, 10.745], [3.788, 9.513, 8.058], [1.086, 4.467, 7.966], [6.609, 2.054, 5.406], [2.963, 7.455, 6.088], [3.406, 5.563, 10.404], [4.731, 3.863, 5.78], [3.768, 4.997, 18.151], [4.613, 4.832, 9.623], [4.02, 1.155, 5.252], [2.476, 5.28, 11.704], [7.767, 6.404, 14.846], [3.491, 9.4, 12.344], [8.201, 5.135, 7.087], [9.337, 1.757, 5.658], [6.716, 5.608, 6.518], [10.08, 2.682, 12.326], [8.079, 3.522, 7.115], [2.84, 0.066, 7.29], [6.01, 0.874, 8.28], [6.667, 4.863, 13.009], [5.057, 2.26, 5.938], [9.622, 5.495, 6.317], [9.203, 2.462, 10.995], [7.006, 0.734, 11.23], [3.342, 8.028, 7.565], [1.396, 0.926, 5.21], [5.08, 5.308, 6.505], [2.774, 0.325, 12.645], [7.177, 4.707, 11.428], [7.493, 1.018, 7.601], [3.393, 1.272, 11.476], [2.571, 3.644, 11.967], [1.676, 6.366, 6.105], [4.405, 3.262, 10.002], [6.334, 8.136, 11.2], [9.962, 2.961, 9.629], [4.261, 6.503, 5.707], [3.468, 9.676, 9.629], [8.593, 0.948, 10.859], [0.707, 5.04, 6.454], [0.618, 7.246, 11.264], [0.707, 1.94, 7.482], [8.421, 5.71, 11.204], [5.08, 1.998, 7.551], [6.665, 1.314, 12.709], [9.037, 4.679, 22.251], [5.381, 10.174, 20.039], [9.085, 10.081, 20.063], [3.785, 2.092, 23.356], [7.285, 2.093, 23.358], [1.831, 2.14, 19.249], [5.534, 6.041, 23.731], [1.604, 7.998, 17.202], [10.132, 7.114, 17.316], [5.484, 9.778, 16.112], [9.085, 7.389, 19.706], [8.976, 8.954, 18.296], [0.281, 8.815, 21.975], [9.038, 3.237, 23.78], [3.785, 8.815, 21.972], [9.035, 9.767, 16.369], [5.546, 2.231, 19.97], [3.789, 6.093, 21.773], [0.64, 4.65, 14.313], [7.43, 5.14, 18.23], [7.28, 8.814, 21.973], [9.03, 9.927, 22.258], [7.283, 6.095, 21.773], [9.031, 0.793, 23.73], [2.084, 4.957, 20.15], [0.232, 5.988, 19.654], [5.533, 9.931, 22.261], [7.29, 3.564, 21.964], [2.034, 3.234, 23.774], [0.326, 0.729, 19.549], [0.25, 0.839, 15.114], [5.619, 3.713, 18.495], [9.035, 4.866, 20.152], [0.286, 6.095, 21.771], [5.538, 4.681, 22.249], [5.534, 0.796, 23.737], [0.282, 7.338, 23.361], [0.486, 9.542, 18.203], [3.784, 7.339, 23.361], [2.208, 2.84, 16.155], [9.029, 8.483, 23.785], [5.552, 5.005, 20.098], [8.433, 6.168, 16.683], [1.836, 7.259, 19.17], [7.251, 6.449, 19.719], [0.284, 2.092, 23.355], [2.033, 6.039, 23.727], [3.788, 3.563, 21.963], [2.034, 0.792, 23.728], [0.281, 0.844, 21.772], [5.479, 7.511, 19.608], [7.287, 1.132, 19.674], [7.28, 7.339, 23.362], [8.633, 9.696, 13.671], [2.157, 3.633, 17.971], [2.033, 9.926, 22.256], [5.446, 9.085, 18.14], [3.667, 6.401, 19.614], [3.884, 7.64, 17.591], [5.609, 4.372, 16.44], [5.181, 6.505, 14.674], [3.767, 10.316, 18.015], [3.791, 0.844, 21.774], [2.033, 8.482, 23.784], [3.748, 1.024, 19.668], [2.081, 10.322, 20.218], [7.281, 0.845, 21.774], [0.286, 3.564, 21.961], [5.53, 8.486, 23.79], [2.037, 4.678, 22.249], [9.034, 6.041, 23.729], [5.536, 3.239, 23.776], [5.636, 1.802, 15.188], [1.172, 0.206, 12.625], [4.04, 2.433, 18.016], [7.348, 7.634, 17.718], [0.988, 2.736, 13.99], [1.399, 6.531, 14.286], [1.238, 8.49, 15.28], [7.237, 10.137, 18.318], [8.754, 4.214, 16.313], [2.21, 6.23, 16.158], [7.075, 3.339, 15.25], [9.094, 2.088, 19.889], [6.639, 7.456, 12.646], [4.195, 6.042, 16.307], [9.989, 1.548, 17.607], [6.939, 10.346, 14.405], [0.337, 4.516, 18.22], [8.296, 1.537, 15.447], [7.196, 2.514, 18.041], [0.117, 9.563, 13.894], [3.897, 1.079, 16.117], [9.024, 3.449, 18.424]]}, "structure_after_r2SCAN": {"cell_angstrom": [10.5, 10.5, 29.0], "elements": "O O Si O O O O O O Si Si O Si Si Si O O O Si O O O Si O O O Si Si O O Si O O O Si O Si O O Si O O O O O Si O Si O Si Si O O Si Si Si O O O O O Si O O O O Si Si O O O O Hf O O Hf Hf O O Hf O O O Hf O O O O O O O O O Hf O O O Hf Hf O O Hf O Hf O O Hf O Hf O Hf O O O Hf O Hf Hf O O O O O Hf Hf O Hf Hf Hf Hf O O O O O O Hf O O O O Hf O O O O O O Ce Sc O O O O Ce O O Sc O Ce O O O Sc Ce Sc", "tags": "0111101110000010111110111110000101101110001000100110001101101110110101012112212111112221121122221122211112222121211112222211211211111122112222221111111111111111111111", "positions_angstrom": [[4.499, 5.243, 8.035], [2.021, 2.592, 9.595], [9.448, 0.417, 15.747], [7.581, 7.876, 10.014], [1.163, 5.461, 11.293], [5.368, 9.921, 7.864], [4.954, 7.835, 10.476], [6.478, 9.749, 11.545], [2.784, 0.978, 13.69], [0.792, 3.009, 8.685], [7.914, 2.068, 6.411], [8.447, 5.785, 8.544], [2.76, 0.124, 5.67], [0.438, 2.083, 5.9], [8.697, 6.703, 9.841], [2.792, 8.955, 5.257], [2.884, 5.705, 13.313], [10.21, 7.274, 9.906], [6.628, 6.275, 13.607], [6.203, 5.182, 10.114], [2.202, 7.694, 10.637], [0.823, 3.657, 5.516], [3.531, 8.568, 10.761], [6.083, 1.099, 9.865], [0.359, 7.558, 12.546], [7.808, 3.263, 10.914], [3.202, 2.581, 10.653], [3.788, 9.513, 8.058], [1.086, 4.467, 7.966], [6.609, 2.054, 5.406], [2.963, 7.455, 6.088], [3.683, 5.522, 10.658], [4.731, 3.863, 5.78], [3.582, 4.384, 17.544], [4.705, 4.827, 9.603], [4.02, 1.155, 5.252], [2.657, 5.101, 11.842], [8.02, 6.513, 14.395], [3.585, 9.297, 12.218], [8.201, 5.135, 7.087], [9.337, 1.757, 5.658], [6.716, 5.608, 6.518], [10.042, 2.526, 12.193], [8.079, 3.522, 7.115], [2.84, 0.066, 7.29], [6.01, 0.874, 8.28], [6.68, 4.827, 12.753], [5.057, 2.26, 5.938], [9.622, 5.495, 6.317], [9.184, 2.367, 10.863], [6.968, 0.782, 11.205], [3.342, 8.028, 7.565], [1.396, 0.926, 5.21], [5.08, 5.308, 6.505], [2.704, 0.184, 12.28], [7.291, 4.72, 11.22], [7.493, 1.018, 7.601], [3.479, 1.135, 11.222], [2.723, 3.464, 11.972], [1.676, 6.366, 6.105], [4.481, 3.254, 9.94], [6.41, 8.208, 11.079], [9.947, 2.921, 9.549], [4.261, 6.503, 5.707], [3.405, 9.67, 9.599], [8.53, 0.879, 10.717], [0.707, 5.04, 6.454], [0.799, 7.047, 11.087], [0.707, 1.94, 7.482], [8.516, 5.764, 11.154], [5.08, 1.998, 7.551], [6.762, 1.482, 12.638], [8.81, 4.111, 21.622], [5.132, 9.591, 19.348], [8.842, 9.584, 19.467], [3.558, 1.525, 22.728], [7.058, 1.526, 22.73], [1.648, 1.608, 18.787], [5.307, 5.474, 23.103], [1.779, 7.824, 16.915], [9.96, 6.63, 16.958], [5.262, 9.092, 15.613], [8.851, 6.908, 19.239], [8.817, 8.414, 17.749], [0.054, 8.248, 21.346], [8.811, 2.669, 23.152], [3.558, 8.247, 21.343], [8.944, 9.36, 15.829], [5.286, 1.654, 19.352], [3.562, 5.526, 21.144], [0.28, 4.62, 14.153], [7.203, 4.556, 17.55], [7.052, 8.246, 21.345], [8.803, 9.36, 21.629], [7.056, 5.527, 21.144], [8.804, 0.226, 23.102], [1.842, 4.39, 19.456], [-0.002, 5.604, 18.984], [5.306, 9.364, 21.632], [7.062, 2.997, 21.336], [1.807, 2.667, 23.146], [0.088, 0.248, 19.01], [0.171, 0.6, 14.7], [5.374, 3.079, 17.827], [8.81, 4.374, 19.511], [0.058, 5.528, 21.143], [5.311, 4.114, 21.621], [5.307, 0.229, 23.109], [0.055, 6.77, 22.732], [0.267, 9.113, 17.715], [3.556, 6.772, 22.732], [1.998, 2.717, 15.7], [8.802, 7.915, 23.157], [5.334, 4.407, 19.442], [8.391, 5.628, 16.14], [1.729, 6.802, 18.731], [7.082, 5.841, 19.102], [0.056, 1.524, 22.726], [1.806, 5.472, 23.099], [3.56, 2.996, 21.334], [1.806, 0.225, 23.099], [0.054, 0.277, 21.143], [5.357, 6.947, 19.146], [7.058, 0.582, 19.062], [7.053, 6.771, 22.733], [8.675, 9.502, 13.146], [1.866, 3.201, 17.636], [1.806, 9.359, 21.627], [5.345, 8.405, 17.593], [3.57, 5.825, 19.01], [3.879, 6.948, 17.127], [5.233, 3.605, 15.71], [5.435, 6.237, 14.644], [3.326, 9.501, 17.382], [3.564, 0.277, 21.145], [1.806, 7.914, 23.155], [3.494, 0.38, 19.051], [1.852, 9.752, 19.612], [7.054, 0.277, 21.146], [0.058, 2.997, 21.332], [5.303, 7.918, 23.161], [1.81, 4.111, 21.621], [8.807, 5.474, 23.101], [5.309, 2.671, 23.147], [5.495, 0.958, 14.832], [1.165, -0.161, 12.054], [3.8, 1.705, 17.391], [7.199, 7.078, 17.182], [0.863, 2.71, 13.878], [1.136, 6.38, 14.158], [1.273, 8.38, 15.006], [7.062, 9.588, 17.689], [8.361, 3.726, 15.455], [1.976, 6.004, 15.909], [6.766, 2.715, 14.43], [8.828, 1.598, 19.354], [6.511, 7.484, 12.53], [3.902, 5.364, 15.63], [9.864, 1.16, 17.124], [6.992, 9.689, 14.211], [0.026, 4.061, 17.576], [8.135, 1.065, 15.028], [6.996, 1.943, 17.484], [0.147, 9.394, 13.491], [3.697, 0.398, 15.586], [8.754, 2.936, 17.885]]}, "run_times": ["melt and quench of 2 cells with the learned potential PET-MAD, 64 runs (166 atoms): 2,159 to 4,455 s each on 4 vCPUs (AMD EPYC, Intel Xeon).", "r²SCAN relaxation, 127 runs (166 atoms): 387 to 5,953 s each on 16 vCPUs (AMD EPYC, Intel Xeon).", "HSE06 single point, 4 runs (166 atoms): 468 to 1,099 s each on 16 vCPUs (AMD EPYC, Intel Xeon)."]}